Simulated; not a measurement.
{"formula": "C4H10N12O8", "space_group": "C2/c", "property": "spin–orbit splittings at the band edges", "method": {"name": "r²SCAN with spin–orbit coupling", "program": "dft", "known_error": "In our tests on 11 semiconductors with no atom heavier than tellurium, r²SCAN's split-off energies were typically 5% under the measured ones (in Carrier and Wei, arXiv:cond-mat/0403409), while its gaps are usually too narrow, and its spin splittings have had only one test against measurement (Sakano et al., arXiv:1205.3005)."}, "notes": ["The bands, and so the gap, were made self-consistent with spin–orbit coupling, with no atom moved.", "The crystal has an inversion, which with time reversal keeps every level twofold, so no band's spins are split.", "Coordinates of k are in the reciprocal axes of the conventional cell.", "The remaining notes are on the crystal's structure and ground state.", "In a crystal of molecules, the gap in r²SCAN+rVV10 was typically 35 to 45% narrower than by G₀W₀ in our tests."], "structure": {"cell": {"a": 26.484, "b": 4.566, "c": 10.844, "beta": 92.21}, "sites": [["C", "8f", 0.003, 0.1865, 0.3189], ["C", "8f", 0.1086, 0.3358, 0.1012], ["H", "8f", 0.0136, 0.0111, 0.6434], ["H", "8f", 0.0422, 0.2017, 0.3526], ["H", "8f", 0.1877, 0.4476, 0.1435], ["H", "8f", 0.2277, 0.0239, 0.8821], ["H", "8f", 0.2489, 0.1668, 0.2728], ["O", "8f", 0.02, 0.4444, 0.1258], ["O", "8f", 0.1341, 0.2024, 0.4007], ["O", "8f", 0.1845, 0.0986, 0.0006], ["O", "8f", 0.2472, 0.48, 0.1822], ["N", "8f", 0.0695, 0.4696, 0.1564], ["N", "8f", 0.0858, 0.3201, 0.7352], ["N", "8f", 0.0999, 0.1206, 0.0206], ["N", "8f", 0.1338, 0.3185, 0.733], ["N", "8f", 0.1412, 0.0036, 0.9725], ["N", "8f", 0.1487, 0.4752, 0.153]], "relaxed_in": "r²SCAN+rVV10", "starting_structure": "a measured one from the Crystallography Open Database"}, "values": {"r²SCAN_gap_without_the_coupling_eV": 3.38, "r²SCAN_gap_with_the_coupling_eV": 3.38, "valence_top_at": "zone-boundary point k = (1, 0, 0)", "conduction_bottom_at": "near k = (0.71, 0.46, −0.16)", "valence_spin_splitting_meV": 0, "valence_spin_splitting_coefficient_α_eV_Å": 0, "conduction_spin_splitting_meV": 0, "conduction_spin_splitting_coefficient_α_eV_Å": 0}, "ground_state": {"method": "r²SCAN+rVV10", "program": "dft", "energy_above_hull_meV_per_atom": 565, "magnetic_order": "none"}, "notes_on_the_results": {"notes": ["Without the coupling, neither edge is a threefold level that lies clear of the other bands, so no split-off energy is given.", "The remaining notes are on the crystal's structure and ground state.", "Its volume ends 6% smaller and its cell's b ends 6% shorter than in the measured structure from which it began. The calculation leaves out thermal and zero-point expansion."]}, "run_times": {"this_property": ["r²SCAN single point, 2 runs (68 atoms): 8 s (25 k-points) and 36 s (80 k-points) on 16 vCPUs.", "r²SCAN single point with band energies, 2 runs (68 atoms, 25 k-points): 25 s (bands at 30 k-points) and 29 s (bands at 26 k-points) on 16 vCPUs (Intel Xeon).", "r²SCAN+SOC single point with band energies (68 atoms, 25 k-points, with a search for the band edges over many further k-points): 19 s on 16 vCPUs (AMD EPYC).", "Together these used 31 vCPU-minutes."]}}